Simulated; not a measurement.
{"formula": "Cs2CuCrS4", "space_group": "C2/c", "property": "magnetic ground state among collinear orders", "method": {"name": "r²SCAN+rVV10", "program": "dft", "known_error": "On insulators without a U in our tests, it told rightly whether a magnet has a net moment or is an antiferromagnet in 124 of 135, missed measured ordered moments by 0.4 μB on average, and gave an order to 9 of 22 that really have none. Its competing phases and elements may have used any of our builds. Put on one zero, their energies agreed within 0.13 meV per atom in nine of ten, but about one magnetic run in fifty ended in another state."}, "notes": ["The moments are spins alone, and a site's is that within a sphere whose radius is about 0.4 of its atom's shortest bond."], "caution": "Some of these results are doubtful; see the notes after them.", "structure": {"cell": {"a": 14.192, "b": 5.305, "c": 13.302, "beta": 118.12}, "sites": [["Cs", "8f", 0.1747, 0.2353, 0.0952], ["Cu", "4e", 0, 0.9982, 0.25], ["Cr", "4e", 0, 0.4977, 0.25], ["S", "8f", 0.0613, 0.2699, 0.6618], ["S", "8f", 0.1277, 0.268, 0.3702]], "relaxed_in": "r²SCAN+rVV10", "starting_structure": "a calculated one from the Alexandria database"}, "values": {"magnetic_order": "antiferromagnetic", "kind_of_order_is_decided_in_this_method": true, "net_moment_μB_per_formula_unit": 0.0, "site_moments_μB": {"Cr": [1.09, -1.09]}, "list_of_orders_from_another_structure_or_filling": [{"order": "parallel spins", "energy_meV_per_magnetic_atom": 0}, {"order": "spins opposed in none of the Cr–Cr pairs at 5.42 Å, half at 7.04 Å and none at 7.41 Å", "energy_meV_per_magnetic_atom": 7.7}, {"order": "spins opposed in none of the Cr–Cr pairs at 5.42 Å, half at 7.04 Å and all at 7.41 Å", "energy_meV_per_magnetic_atom": 10.4}, {"order": "the ground state's order (spins opposed in all of the Cr–Cr pairs at 5.42 Å, 1/4 at 7.04 Å and half at 7.41 Å)", "energy_meV_per_magnetic_atom": 16.4}]}, "ground_state": {"method": "r²SCAN+rVV10", "program": "dft", "energy_above_hull_meV_per_atom": 7}, "notes_on_the_results": {"notes": ["By their coarse meshes of k-points, the list's energies can be several meV off.", "The runs in the list of orders had another structure, spin state or filling of the orbitals than the ground state, so their energies don't measure the coupling of its spins.", "The crystal's relaxation began in space group Fddd with 16 atoms in the primitive cell, and didn't keep that symmetry.", "Spins are opposed in all of the Cr–Cr pairs at 5.31 Å and in none at 6.65 Å. The spins form alternating (110) layers, 4.9 Å apart.", "This is the lowest state found from 12 collinear starts. The list's distances and energies, per Cr, are from rougher runs with fewer k-points, on the structure to which parallel spins first relaxed. With the two compared states relaxed and with the full k-points, this state lies 6.8 meV per Cr below parallel spins. The list leaves out further states, from +17.1 up.", "This order ends lower than in the list, after a relaxation that strains the crystal by up to 4.6% and shifts atoms by up to 0.78 Å.", "Parallel spins gain 47 meV per Cr by a distortion that changes the crystal's symmetry, to which an opposed order led, and the comparison allows for that.", "Calculated moments can open a gap as narrow as this crystal's in one that is really a metal, as r²SCAN's do in TaSe₂, though a real gap may also be wider."]}}